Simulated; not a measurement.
{"formula": "Rb3Tl2Cl3F2", "space_group": "I4/mmm", "property": "band gap", "method": {"name": "HSE06, without phonons or spin–orbit coupling, but for the values that name the coupling", "program": "dft"}, "notes": ["The change that spin–orbit coupling makes to the gap is from HSE06 made self-consistent with it.", "In our tests on five halides of Tl or Pb, HSE06's gap with the coupling was 0.4 to 1.0 eV narrower than the measured one.", "Coordinates of k are in the reciprocal axes of the conventional cell."], "structure": {"cell": {"a": 4.526, "c": 32.451}, "sites": [["Rb", "2a", 0, 0, 0], ["Rb", "4e", 0, 0, 0.398], ["Tl", "4e", 0, 0, 0.2121], ["Cl", "2b", 0, 0, 0.5], ["Cl", "4e", 0, 0, 0.0998], ["F", "4d", 0, 0.5, 0.25]], "relaxed_in": "r²SCAN+rVV10", "starting_structure": "a calculated one from the Alexandria database"}, "values": {"band_gap_eV": 4.82, "gap_type": "indirect", "valence_top_at": "zone-boundary point k = (0.5, 0.5, 0)", "conduction_bottom_at": "Γ", "least_direct_gap_eV": 5.05, "least_direct_gap_at": "Γ", "band_gap_with_spin_orbit_eV": 4.75, "least_direct_gap_with_spin_orbit_eV": 4.88}, "ground_state": {"method": "r²SCAN+rVV10", "program": "dft", "energy_above_hull_meV_per_atom": 82, "band_gap_eV": 4.17, "band_gap_with_spin_orbit_eV": 4.06, "magnetic_order": "none"}, "notes_on_the_results": {"on_the_method": {"known_error": "In our tests on ten ionic halides to which it gave 4 to 6 eV, HSE06 was 1.1 to 2.6 eV narrower than the measured band gap."}}, "run_times": {"this_property": ["HSE06 single point with band energies, 2 runs (10 atoms, 25 k-points): 20 s (bands at 2 k-points) and 21 s (bands at 8 k-points) on 16 vCPUs (Intel Xeon).", "HSE06+SOC single point with band energies (10 atoms, 25 k-points, bands at 2 k-points): 1.7 min on 16 vCPUs (Intel Xeon).", "Together these used 38 vCPU-minutes."]}}